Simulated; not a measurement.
{"formula": "YInTeSe", "space_group": "R3m", "property": "surface energy and band edges", "of": {"face": "(0 1 -1 8)", "terminations": ["half a plane of In, with Te at 0.88 Å beneath it as cut", "half a plane of In, with Se at 0.38 Å beneath it as cut"]}, "method": {"name": "r²SCAN+rVV10 on a slab", "program": "dft"}, "notes": ["The cut leaves half of one plane on each side, and a face that ends in a whole plane can have very different values.", "The cut breaks 6.5 In–Se (3.49 Å), 4.7 In–Te (3.25 Å), 1.9 Y–Se (2.84 Å) and 1.9 Y–Te (3.12 Å) bonds per nm², for the two new faces together.", "The slab's two sides differ, so its energy and stress are their means, and any pair of numbers is in the order of the terminations.", "The slab is bare and stoichiometric. A learned potential (PET-OMat) chose its cut.", "The values leave out spin–orbit coupling.", "The remaining notes are on the crystal's structure and ground state.", "Without spin–orbit coupling, a narrow gap in r²SCAN+rVV10 of a compound of Sb, Te, Hg or Tl can be too wide as well as too narrow."], "caution": "Some of these results are doubtful; see the notes after them.", "structure": {"cell": {"a": 4.239, "c": 23.971}, "sites": [["Y", "3a", 0, 0, 0], ["In", "3a", 0, 0, 0.1639], ["Te", "3a", 0, 0, 0.5862], ["Se", "3a", 0, 0, 0.3932]], "relaxed_in": "r²SCAN+rVV10", "starting_structure": "a calculated one from the Alexandria database", "slab": {"atoms": 80, "thickness_A": 23.2, "surface_cell": {"a": 8.48, "b": 12.64, "gamma": 90.0}}}, "values": {"mean_surface_energy_J_per_m2": null, "ionisation_energy_eV": null, "electron_affinity_eV": null}, "ground_state": {"method": "r²SCAN+rVV10", "program": "dft", "energy_above_hull_meV_per_atom": 79, "magnetic_order": "none"}, "notes_on_the_results": {"notes": ["As cut, the slab seems to have an electric field inside, from a polar cut or from charge that passes between its sides, and it wasn't relaxed. Another termination of this face needn't have one. Such a field tilts a slab's levels, and makes its energy depend on its thickness. So its figures are unreliable, and none is given as a value."], "on_the_method": {"known_error": "None applies, since it gives no value."}}, "run_times": {"this_property": ["The learned potential PET-OMat, first guess at the structure, which DFT may not use (4 atoms): 13 s on 4 vCPUs (AMD EPYC).", "The learned potential PET-OMat, screening and relaxations of candidate slabs, 6 runs (at most 128 atoms): from 33 s (1 face) to 2.5 min (12 faces) on 16 vCPUs, summing to 5.9 min.", "r²SCAN+rVV10 single point, 19 runs: from 20 s (4 atoms, 1,820 k-points) to 11 min (80 atoms, 35 k-points, cell with vacuum) on 16 vCPUs, summing to 48 min.", "r²SCAN+rVV10 single point, 9 runs: from 17 s (4 atoms, 256 k-points) to 52 s (28 atoms, 6 k-points, cell with vacuum) on 4 vCPUs (Intel Xeon), summing to 4.9 min.", "r²SCAN+rVV10 relaxation in a fixed cell, 2 runs (9 k-points, cell with vacuum): 36 s (28 atoms, 5 steps) and 74 s (40 atoms, 6 steps) on 16 vCPUs (Intel Xeon).", "r²SCAN+rVV10 single point with band energies (40 atoms, 16 k-points, bands at 20 k-points, cell with vacuum): 2.5 min on 16 vCPUs (Intel Xeon).", "r²SCAN+rVV10 single point with band energies (4 atoms, 196 k-points, bands at 1 k-point): 9 s on 4 vCPUs (Intel Xeon).", "HSE06 single point with band energies (4 atoms, 196 k-points, bands at 1 k-point): 19 s on 16 vCPUs (Intel Xeon).", "HSE06 single point (28 atoms, 6 k-points, cell with vacuum): 2.4 min on 16 vCPUs (Intel Xeon).", "Together these used 17 vCPU-hours.", "These runs were for 9 cuts of its faces together."]}}